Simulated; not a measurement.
{"material": "amorphous Ta₀.₆Sm₀.₄O₂.₁ on GaN", "family": "amorphous insulators on GaN and silicon carbide", "design": {"channel": "GaN", "host": "Ta", "guest": "Sm", "share": 0.4, "nitrogen": 0}, "what": "one periodic stack of amorphous Ta₀.₆Sm₀.₄O₂.₁ and GaN(0001), with two interfaces", "formula": "Ga120Sm13Ta19H18N120O76", "method": "Quenched from the melt with the learned potential PET-MAD, and partly relaxed in r²SCAN (our DFT code) with the channel's inner planes held. The barriers use this stack's line-up, HSE06 edges for the channel, and dielectric-dependent PBE0 edges for the vibrating glass. The channel is two mirrored halves, whose backs are capped with hydrogen and face each other across a gap.", "check_against_measurements": {"summary": "Barriers for holes were compared with 18 photoemission values from three groups, mostly of simple oxides on GaN. A change of insulator within one group's values was 0.63 eV off, against 1.03 eV for predicting no change, but among the metal oxides alone it was hardly better than predicting no change. Barriers for electrons failed the same check (1.6 eV off, no better than no change), and oxynitrides, the interface's own dipole and the other properties are unchecked.", "properties": {"barrier for holes": {"bar": "missed, with an error in a change of 0.63 eV, where 0.5 was allowed and predicting no change gives 1.03", "least_change_taken_as_resolved": "0.65 eV"}}, "failed": {"barrier for electrons": "an error in a change of 1.63 eV, against a bar of 0.50 and 1.60 for predicting no change"}}, "known_limit": "Against 12 measured cases on GaN and SiC, ten of this method's conduction edges were within about 0.8 eV, as often high as low. MgO's was about 3 eV too low, and that of an oxide of Al and Ti 1.5 eV too high. So a change in the barrier for electrons between insulators was no better than predicting none. Where our DFT code holds a lanthanide's 4f shell in the core, it uses pslibrary's PAW files with an added f projector. That projector was set by agreement with VASP, so a repeat in VASP isn't wholly independent.", "caveats": ["The learned potential treated Sm as Y. DFT has Sm with its 4f shell in the core, so the edges leave out any 4f levels.", "By our own rule, a cell is partly crystallised if its cations' strongest Bragg peak is over half a perfect crystal's. Glassy ones have 0.15 to 0.4 of it, and some lie between.", "The hybrid's gaps of these glasses can miss those of real films by about 2 eV either way. Silica's is 9.9 eV against a measured 8.9 (Afanas'ev and Stesmans, 2000), and MgO's barriers on GaN are 2.3 eV for holes and 0.1 for electrons, against a measured 1.2 and 2.8 (Supardan and colleagues, 2019)."], "against_photoemission": "This very pair wasn't compared. In the check's Ta₂O₅ on GaN, the insulator's conduction edge over the channel's valence edge is 0.78 eV above one group's measured value, and the barrier for holes is 0.44 eV above one group's measured value. This design may miss by another amount.", "quench_ps": 13.8, "partly_crystallised": false, "strongest_bragg_peak_of_the_cations": 0.212, "barriers_ev": {"electrons": 1.474, "holes": 1.145}, "r2scan_gap_at_one_k_point_ev": 2.268, "largest_force_left_ev_angstrom": 0.467, "structure_from_learned_potential": {"lattice_angstrom": [[9.567, 5.524, 0.0], [-9.567, 5.524, 0.0], [0.0, 0.0, 46.229]], "sites_fractional": [["Ga", 0.0013, 0.5006, 0.6062], ["Ga", 0.1768, 0.8379, 0.6093], ["Ga", 0.0003, 0.0037, 0.6068], ["Ga", 0.1658, 0.3356, 0.6049], ["Ga", 0.3363, 0.671, 0.6091], ["Ga", 0.3293, 0.1648, 0.6065], ["Ga", 0.4981, 0.4994, 0.6055], ["Ga", 0.6697, 0.838, 0.6054], ["Ga", 0.5041, 0.0058, 0.605], ["Ga", 0.6654, 0.3337, 0.6063], ["Ga", 0.837, 0.6687, 0.6057], ["Ga", 0.8357, 0.1701, 0.6071], ["N", 0.1689, 0.6678, 0.5939], ["N", 0.3352, 0.0021, 0.5926], ["N", 0.166, 0.1687, 0.5916], ["N", 0.3342, 0.5046, 0.5935], ["N", 0.5022, 0.8356, 0.593], ["N", 0.498, 0.3324, 0.5935], ["N", 0.6689, 0.6685, 0.593], ["N", 0.8339, 0.0035, 0.5926], ["N", 0.67, 0.1706, 0.5923], ["N", 0.8336, 0.5015, 0.5929], ["N", 0.006, 0.8364, 0.5947], ["N", 0.9996, 0.3354, 0.5922], ["Ga", 0.1674, 0.6671, 0.5514], ["Ga", 0.3329, 1.0, 0.5507], ["Ga", 0.1665, 0.1667, 0.5503], ["Ga", 0.3333, 0.5013, 0.5509], ["Ga", 0.4998, 0.8331, 0.5508], ["Ga", 0.4995, 0.3326, 0.5508], ["Ga", 0.6672, 0.6671, 0.5506], ["Ga", 0.8338, 0.001, 0.5506], ["Ga", 0.6675, 0.1671, 0.5505], ["Ga", 0.8334, 0.4999, 0.5506], ["Ga", 0.0019, 0.8342, 0.5515], ["Ga", 0.9996, 0.3334, 0.5504], ["N", 0.0, 0.5, 0.5369], ["N", 0.1667, 0.8333, 0.5369], ["N", 0.0, 0.0, 0.5369], ["N", 0.1667, 0.3333, 0.5369], ["N", 0.3333, 0.6667, 0.5369], ["N", 0.3333, 0.1667, 0.5369], ["N", 0.5, 0.5, 0.5369], ["N", 0.6667, 0.8333, 0.5369], ["N", 0.5, 0.0, 0.5369], ["N", 0.6667, 0.3333, 0.5369], ["N", 0.8333, 0.6667, 0.5369], ["N", 0.8333, 0.1667, 0.5369], ["Ga", 0.0, 0.5, 0.4946], ["Ga", 0.1667, 0.8333, 0.4946], ["Ga", 0.0, 0.0, 0.4946], ["Ga", 0.1667, 0.3333, 0.4946], ["Ga", 0.3333, 0.6667, 0.4946], ["Ga", 0.3333, 0.1667, 0.4946], ["Ga", 0.5, 0.5, 0.4946], ["Ga", 0.6667, 0.8333, 0.4946], ["Ga", 0.5, 0.0, 0.4946], ["Ga", 0.6667, 0.3333, 0.4946], ["Ga", 0.8333, 0.6667, 0.4946], ["Ga", 0.8333, 0.1667, 0.4946], ["N", 0.1667, 0.6667, 0.4807], ["N", 0.3333, 1.0, 0.4807], ["N", 0.1667, 0.1667, 0.4807], ["N", 0.3333, 0.5, 0.4807], ["N", 0.5, 0.8333, 0.4807], ["N", 0.5, 0.3333, 0.4807], ["N", 0.6667, 0.6667, 0.4807], ["N", 0.8333, 1.0, 0.4807], ["N", 0.6667, 0.1667, 0.4807], ["N", 0.8333, 0.5, 0.4807], ["N", 0.0, 0.8333, 0.4807], ["N", 1.0, 0.3333, 0.4807], ["Ga", 0.1667, 0.6667, 0.4384], ["Ga", 0.3333, 1.0, 0.4384], ["Ga", 0.1667, 0.1667, 0.4384], ["Ga", 0.3333, 0.5, 0.4384], ["Ga", 0.5, 0.8333, 0.4384], ["Ga", 0.5, 0.3333, 0.4384], ["Ga", 0.6667, 0.6667, 0.4384], ["Ga", 0.8333, 1.0, 0.4384], ["Ga", 0.6667, 0.1667, 0.4384], ["Ga", 0.8333, 0.5, 0.4384], ["Ga", 0.0, 0.8333, 0.4384], ["Ga", 1.0, 0.3333, 0.4384], ["N", 0.0, 0.5, 0.4245], ["N", 0.1667, 0.8333, 0.4245], ["N", 0.0, 0.0, 0.4245], ["N", 0.1667, 0.3333, 0.4245], ["N", 0.3333, 0.6667, 0.4245], ["N", 0.3333, 0.1667, 0.4245], ["N", 0.5, 0.5, 0.4245], ["N", 0.6667, 0.8333, 0.4245], ["N", 0.5, 0.0, 0.4245], ["N", 0.6667, 0.3333, 0.4245], ["N", 0.8333, 0.6667, 0.4245], ["N", 0.8333, 0.1667, 0.4245], ["Ga", 0.0, 0.5, 0.3822], ["Ga", 0.1667, 0.8333, 0.3822], ["Ga", 0.0, 0.0, 0.3822], ["Ga", 0.1667, 0.3333, 0.3822], ["Ga", 0.3333, 0.6667, 0.3822], ["Ga", 0.3333, 0.1667, 0.3822], ["Ga", 0.5, 0.5, 0.3822], ["Ga", 0.6667, 0.8333, 0.3822], ["Ga", 0.5, 0.0, 0.3822], ["Ga", 0.6667, 0.3333, 0.3822], ["Ga", 0.8333, 0.6667, 0.3822], ["Ga", 0.8333, 0.1667, 0.3822], ["N", 0.1667, 0.6667, 0.3684], ["N", 0.3333, 1.0, 0.3684], ["N", 0.1667, 0.1667, 0.3684], ["N", 0.3333, 0.5, 0.3684], ["N", 0.5, 0.8333, 0.3684], ["N", 0.5, 0.3333, 0.3684], ["N", 0.6667, 0.6667, 0.3684], ["N", 0.8333, 1.0, 0.3684], ["N", 0.6667, 0.1667, 0.3684], ["N", 0.8333, 0.5, 0.3684], ["N", 0.0, 0.8333, 0.3684], ["N", 1.0, 0.3333, 0.3684], ["H", 0.3333, 1.0, 0.3463], ["H", 0.1667, 0.1667, 0.3463], ["H", 0.3333, 0.5, 0.3463], ["H", 0.5, 0.8333, 0.3463], ["H", 0.6667, 0.6667, 0.3463], ["H", 0.6667, 0.1667, 0.3463], ["H", 0.8333, 0.5, 0.3463], ["H", 0.0, 0.8333, 0.3463], ["H", 1.0, 0.3333, 0.3463], ["Ga", 0.9986, 0.4984, 0.0004], ["Ga", 0.1665, 0.8321, 0.002], ["Ga", 0.995, 0.9951, 0.0015], ["Ga", 0.1635, 0.3291, 0.9993], ["Ga", 0.3306, 0.6572, 0.0002], ["Ga", 0.3356, 0.1686, 0.0022], ["Ga", 0.5002, 0.4987, 0.9986], ["Ga", 0.6596, 0.8296, 0.0], ["Ga", 0.5016, 0.9986, 0.9993], ["Ga", 0.668, 0.3276, 0.0001], ["Ga", 0.8256, 0.6583, 0.998], ["Ga", 0.8324, 0.1632, 0.0003], ["N", 0.1655, 0.6651, 0.0138], ["N", 0.3347, 0.9997, 0.014], ["N", 0.1634, 0.1624, 0.0139], ["N", 0.3313, 0.4919, 0.014], ["N", 0.4932, 0.8294, 0.0141], ["N", 0.503, 0.333, 0.0137], ["N", 0.6638, 0.6643, 0.014], ["N", 0.8313, 0.997, 0.0141], ["N", 0.6659, 0.1616, 0.0144], ["N", 0.8318, 0.4972, 0.0136], ["N", 0.9957, 0.8272, 0.0132], ["N", 0.9987, 0.3312, 0.0141], ["Ga", 0.1668, 0.6661, 0.0561], ["Ga", 0.3345, 0.0002, 0.0563], ["Ga", 0.166, 0.1666, 0.0562], ["Ga", 0.3334, 0.4988, 0.0559], ["Ga", 0.4992, 0.8331, 0.0559], ["Ga", 0.5012, 0.3345, 0.056], ["Ga", 0.6662, 0.6662, 0.0557], ["Ga", 0.8327, 0.9997, 0.0562], ["Ga", 0.6666, 0.1659, 0.0562], ["Ga", 0.8332, 0.5, 0.0558], ["Ga", 0.9987, 0.8318, 0.0559], ["Ga", 0.0, 0.333, 0.056], ["N", 0.0, 0.5, 0.07], ["N", 0.1667, 0.8333, 0.07], ["N", 0.0, 0.0, 0.07], ["N", 0.1667, 0.3333, 0.07], ["N", 0.3333, 0.6667, 0.07], ["N", 0.3333, 0.1667, 0.07], ["N", 0.5, 0.5, 0.07], ["N", 0.6667, 0.8333, 0.07], ["N", 0.5, 0.0, 0.07], ["N", 0.6667, 0.3333, 0.07], ["N", 0.8333, 0.6667, 0.07], ["N", 0.8333, 0.1667, 0.07], ["Ga", 0.0, 0.5, 0.1124], ["Ga", 0.1667, 0.8333, 0.1124], ["Ga", 0.0, 0.0, 0.1124], ["Ga", 0.1667, 0.3333, 0.1124], ["Ga", 0.3333, 0.6667, 0.1124], ["Ga", 0.3333, 0.1667, 0.1124], ["Ga", 0.5, 0.5, 0.1124], ["Ga", 0.6667, 0.8333, 0.1124], ["Ga", 0.5, 0.0, 0.1124], ["Ga", 0.6667, 0.3333, 0.1124], ["Ga", 0.8333, 0.6667, 0.1124], ["Ga", 0.8333, 0.1667, 0.1124], ["N", 0.1667, 0.6667, 0.1262], ["N", 0.3333, 1.0, 0.1262], ["N", 0.1667, 0.1667, 0.1262], ["N", 0.3333, 0.5, 0.1262], ["N", 0.5, 0.8333, 0.1262], ["N", 0.5, 0.3333, 0.1262], ["N", 0.6667, 0.6667, 0.1262], ["N", 0.8333, 1.0, 0.1262], ["N", 0.6667, 0.1667, 0.1262], ["N", 0.8333, 0.5, 0.1262], ["N", 0.0, 0.8333, 0.1262], ["N", 1.0, 0.3333, 0.1262], ["Ga", 0.1667, 0.6667, 0.1685], ["Ga", 0.3333, 1.0, 0.1685], ["Ga", 0.1667, 0.1667, 0.1685], ["Ga", 0.3333, 0.5, 0.1685], ["Ga", 0.5, 0.8333, 0.1685], ["Ga", 0.5, 0.3333, 0.1685], ["Ga", 0.6667, 0.6667, 0.1685], ["Ga", 0.8333, 1.0, 0.1685], ["Ga", 0.6667, 0.1667, 0.1685], ["Ga", 0.8333, 0.5, 0.1685], ["Ga", 0.0, 0.8333, 0.1685], ["Ga", 1.0, 0.3333, 0.1685], ["N", 0.0, 0.5, 0.1824], ["N", 0.1667, 0.8333, 0.1824], ["N", 0.0, 0.0, 0.1824], ["N", 0.1667, 0.3333, 0.1824], ["N", 0.3333, 0.6667, 0.1824], ["N", 0.3333, 0.1667, 0.1824], ["N", 0.5, 0.5, 0.1824], ["N", 0.6667, 0.8333, 0.1824], ["N", 0.5, 0.0, 0.1824], ["N", 0.6667, 0.3333, 0.1824], ["N", 0.8333, 0.6667, 0.1824], ["N", 0.8333, 0.1667, 0.1824], ["Ga", 0.0, 0.5, 0.2247], ["Ga", 0.1667, 0.8333, 0.2247], ["Ga", 0.0, 0.0, 0.2247], ["Ga", 0.1667, 0.3333, 0.2247], ["Ga", 0.3333, 0.6667, 0.2247], ["Ga", 0.3333, 0.1667, 0.2247], ["Ga", 0.5, 0.5, 0.2247], ["Ga", 0.6667, 0.8333, 0.2247], ["Ga", 0.5, 0.0, 0.2247], ["Ga", 0.6667, 0.3333, 0.2247], ["Ga", 0.8333, 0.6667, 0.2247], ["Ga", 0.8333, 0.1667, 0.2247], ["N", 0.1667, 0.6667, 0.2386], ["N", 0.3333, 1.0, 0.2386], ["N", 0.1667, 0.1667, 0.2386], ["N", 0.3333, 0.5, 0.2386], ["N", 0.5, 0.8333, 0.2386], ["N", 0.5, 0.3333, 0.2386], ["N", 0.6667, 0.6667, 0.2386], ["N", 0.8333, 1.0, 0.2386], ["N", 0.6667, 0.1667, 0.2386], ["N", 0.8333, 0.5, 0.2386], ["N", 0.0, 0.8333, 0.2386], ["N", 1.0, 0.3333, 0.2386], ["H", 0.3333, 1.0, 0.2606], ["H", 0.1667, 0.1667, 0.2606], ["H", 0.3333, 0.5, 0.2606], ["H", 0.5, 0.8333, 0.2606], ["H", 0.6667, 0.6667, 0.2606], ["H", 0.6667, 0.1667, 0.2606], ["H", 0.8333, 0.5, 0.2606], ["H", 0.0, 0.8333, 0.2606], ["H", 1.0, 0.3333, 0.2606], ["O", 0.2447, 0.9317, 0.8432], ["O", 0.7637, 0.3221, 0.8221], ["Ta", 0.8206, 0.343, 0.6676], ["O", 0.7996, 0.644, 0.9588], ["Ta", 0.028, 0.6902, 0.7394], ["O", 0.2091, 0.1064, 0.8018], ["O", 0.5115, 0.0099, 0.9585], ["O", 0.1203, 0.6506, 0.7121], ["O", 0.0627, 0.194, 0.7609], ["O", 0.7303, 0.6388, 0.8997], ["O", 0.38, 0.9221, 0.8894], ["Ta", 0.8446, 0.7466, 0.7904], ["O", 0.7736, 0.5659, 0.8129], ["O", 0.5738, 0.9465, 0.8397], ["Ta", 0.1733, 0.0134, 0.9443], ["O", 0.1547, 0.4897, 0.7972], ["O", 0.6609, 0.7329, 0.7851], ["O", 0.2565, 0.4052, 0.8392], ["O", 0.3631, 0.7064, 0.6483], ["Ta", 0.3945, 0.9364, 0.7444], ["O", 0.9985, 0.9805, 0.9592], ["O", 0.303, 0.1557, 0.743], ["Sm", 0.7967, 0.0308, 0.6835], ["O", 0.8293, 0.6667, 0.6478], ["O", 0.9975, 0.8026, 0.7109], ["O", 0.2849, 0.144, 0.6452], ["Sm", 0.5625, 0.7053, 0.742], ["O", 0.1371, 0.4322, 0.9099], ["O", 0.3894, 0.9777, 0.7892], ["Sm", 0.3427, 0.4858, 0.9281], ["O", 0.5814, 0.3571, 0.7171], ["Sm", 0.7432, 0.3225, 0.7371], ["Ta", 0.5186, 0.8637, 0.8813], ["Sm", 0.4024, 0.1809, 0.8819], ["O", 0.7831, 0.214, 0.6994], ["O", 0.602, 0.2957, 0.7783], ["Ta", 0.2598, 0.5664, 0.8311], ["O", 0.4672, 0.4253, 0.804], ["Ta", 0.6021, 0.3804, 0.8126], ["O", 0.7911, 0.977, 0.7332], ["Ta", 0.6709, 0.1601, 0.9339], ["O", 0.4407, 0.6838, 0.8132], ["Ta", 0.1591, 0.183, 0.6644], ["O", 0.9392, 0.5141, 0.7594], ["O", 0.6693, 0.3061, 0.9605], ["Sm", 0.0223, 0.6861, 0.6734], ["O", 0.8918, 0.9195, 0.8945], ["O", 0.2028, 0.8286, 0.6486], ["O", 0.3425, 0.9264, 0.7045], ["Ta", 0.6289, 0.8187, 0.8226], ["Sm", 0.3383, 0.8042, 0.9371], ["Sm", 0.0796, 0.012, 0.735], ["O", 0.5615, 0.8834, 0.6905], ["O", 0.9803, 0.4902, 0.6464], ["Ta", 0.2141, 0.9458, 0.8041], ["O", 0.4095, 0.4733, 0.7475], ["O", 0.8141, 0.8211, 0.8301], ["O", 0.9931, 0.7542, 0.8668], ["Ta", 0.4091, 0.3285, 0.7253], ["O", 0.1883, 0.8642, 0.9605], ["O", 0.4267, 0.7909, 0.7486], ["Ta", 0.6672, 0.6665, 0.6626], ["O", 0.1422, 0.3198, 0.9593], ["O", 0.0322, 0.7728, 0.8019], ["O", 0.6462, 0.6715, 0.7014], ["O", 0.6248, 0.7702, 0.8631], ["O", 0.2044, 0.0319, 0.9057], ["Ta", 0.8342, 0.7715, 0.8714], ["O", 0.838, 0.6746, 0.7542], ["O", 0.3181, 0.6342, 0.9612], ["O", 0.4955, 0.4859, 0.9591], ["O", 0.0992, 0.5981, 0.8437], ["Sm", 0.6274, 0.4436, 0.9305], ["O", 0.3327, 0.7186, 0.8607], ["O", 0.179, 0.8647, 0.7564], ["O", 0.5154, 0.5193, 0.6456], ["Sm", 0.9473, 0.4959, 0.807], ["O", 0.1559, 0.3262, 0.6447], ["Sm", 0.2508, 0.3276, 0.7915], ["O", 0.308, 0.3071, 0.6921], ["O", 0.507, 0.0132, 0.6448], ["O", 0.835, 0.1777, 0.9602], ["O", 0.3177, 0.1654, 0.9616], ["O", 0.642, 0.0069, 0.9065], ["Ta", 0.869, 0.0798, 0.7664], ["O", 0.1503, 0.7096, 0.9079], ["O", 0.4321, 0.3692, 0.9034], ["O", 0.9944, 0.0281, 0.6457], ["Ta", 0.4103, 0.8693, 0.6703], ["O", 0.5022, 0.2321, 0.8388], ["O", 0.0333, 0.1023, 0.6977], ["Ta", 0.1807, 0.7644, 0.8708], ["O", 0.6737, 0.3305, 0.6463], ["O", 0.7354, 0.9892, 0.7986], ["Sm", 0.7906, 0.8125, 0.9373], ["O", 0.8215, 0.22, 0.7703], ["O", 0.9387, 0.9374, 0.7759], ["Sm", 0.6284, 0.1215, 0.8026], ["O", 0.6562, 0.8437, 0.9616], ["O", 0.5684, 0.0868, 0.7452], ["O", 0.6933, 0.8339, 0.6464], ["O", 0.5747, 0.2231, 0.9097], ["O", 0.4529, 0.7209, 0.9093], ["O", 0.0049, 0.4944, 0.9604], ["Ta", 0.0048, 0.3557, 0.9383], ["O", 0.852, 0.479, 0.6961], ["O", 0.8355, 0.1868, 0.6469], ["O", 0.8419, 0.2893, 0.9141]]}, "structure_after_r2scan": {"lattice_angstrom": [[9.567, 5.524, 0.0], [-9.567, 5.524, 0.0], [0.0, 0.0, 46.229]], "sites_fractional": [["Ga", 0.0012, 0.5011, 0.6057], ["Ga", 0.1802, 0.839, 0.6069], ["Ga", 0.0047, 0.9979, 0.6066], ["Ga", 0.164, 0.3309, 0.6066], ["Ga", 0.3333, 0.6666, 0.6086], ["Ga", 0.3319, 0.167, 0.6079], ["Ga", 0.4942, 0.4971, 0.6059], ["Ga", 0.6685, 0.8378, 0.6057], ["Ga", 0.5027, 1.0, 0.609], ["Ga", 0.6654, 0.3331, 0.6069], ["Ga", 0.829, 0.6634, 0.6038], ["Ga", 0.8365, 0.1724, 0.6079], ["N", 0.1687, 0.6672, 0.5929], ["N", 0.341, 0.0059, 0.5933], ["N", 0.1669, 0.1667, 0.592], ["N", 0.3296, 0.4993, 0.5934], ["N", 0.5005, 0.8337, 0.5934], ["N", 0.4996, 0.3335, 0.5936], ["N", 0.6636, 0.6675, 0.5924], ["N", 0.8376, 0.0042, 0.5941], ["N", 0.6667, 0.1662, 0.5938], ["N", 0.8317, 0.4984, 0.5922], ["N", 0.0034, 0.8288, 0.5936], ["N", 0.0007, 0.335, 0.5926], ["Ga", 0.1673, 0.6668, 0.5509], ["Ga", 0.335, 0.0014, 0.5511], ["Ga", 0.1672, 0.1671, 0.5506], ["Ga", 0.3322, 0.5002, 0.551], ["Ga", 0.4994, 0.8335, 0.5512], ["Ga", 0.4997, 0.3327, 0.5511], ["Ga", 0.6657, 0.6668, 0.5502], ["Ga", 0.8343, 0.0013, 0.5512], ["Ga", 0.6662, 0.166, 0.5514], ["Ga", 0.833, 0.4991, 0.5503], ["Ga", 0.0014, 0.8332, 0.5509], ["Ga", 0.0002, 0.3332, 0.5507], ["N", 0.0, 0.5, 0.5369], ["N", 0.1667, 0.8333, 0.5369], ["N", 0.0, 0.0, 0.5369], ["N", 0.1667, 0.3333, 0.5369], ["N", 0.3333, 0.6667, 0.5369], ["N", 0.3333, 0.1667, 0.5369], ["N", 0.5, 0.5, 0.5369], ["N", 0.6667, 0.8333, 0.5369], ["N", 0.5, 0.0, 0.5369], ["N", 0.6667, 0.3333, 0.5369], ["N", 0.8333, 0.6667, 0.5369], ["N", 0.8333, 0.1667, 0.5369], ["Ga", 0.0, 0.5, 0.4946], ["Ga", 0.1667, 0.8333, 0.4946], ["Ga", 0.0, 0.0, 0.4946], ["Ga", 0.1667, 0.3333, 0.4946], ["Ga", 0.3333, 0.6667, 0.4946], ["Ga", 0.3333, 0.1667, 0.4946], ["Ga", 0.5, 0.5, 0.4946], ["Ga", 0.6667, 0.8333, 0.4946], ["Ga", 0.5, 0.0, 0.4946], ["Ga", 0.6667, 0.3333, 0.4946], ["Ga", 0.8333, 0.6667, 0.4946], ["Ga", 0.8333, 0.1667, 0.4946], ["N", 0.1667, 0.6667, 0.4807], ["N", 0.3333, 1.0, 0.4807], ["N", 0.1667, 0.1667, 0.4807], ["N", 0.3333, 0.5, 0.4807], ["N", 0.5, 0.8333, 0.4807], ["N", 0.5, 0.3333, 0.4807], ["N", 0.6667, 0.6667, 0.4807], ["N", 0.8333, 1.0, 0.4807], ["N", 0.6667, 0.1667, 0.4807], ["N", 0.8333, 0.5, 0.4807], ["N", 0.0, 0.8333, 0.4807], ["N", 1.0, 0.3333, 0.4807], ["Ga", 0.1667, 0.6667, 0.4384], ["Ga", 0.3333, 1.0, 0.4384], ["Ga", 0.1667, 0.1667, 0.4384], ["Ga", 0.3333, 0.5, 0.4384], ["Ga", 0.5, 0.8333, 0.4384], ["Ga", 0.5, 0.3333, 0.4384], ["Ga", 0.6667, 0.6667, 0.4384], ["Ga", 0.8333, 1.0, 0.4384], ["Ga", 0.6667, 0.1667, 0.4384], ["Ga", 0.8333, 0.5, 0.4384], ["Ga", 0.0, 0.8333, 0.4384], ["Ga", 1.0, 0.3333, 0.4384], ["N", 0.0, 0.5, 0.4245], ["N", 0.1667, 0.8333, 0.4245], ["N", 0.0, 0.0, 0.4245], ["N", 0.1667, 0.3333, 0.4245], ["N", 0.3333, 0.6667, 0.4245], ["N", 0.3333, 0.1667, 0.4245], ["N", 0.5, 0.5, 0.4245], ["N", 0.6667, 0.8333, 0.4245], ["N", 0.5, 0.0, 0.4245], ["N", 0.6667, 0.3333, 0.4245], ["N", 0.8333, 0.6667, 0.4245], ["N", 0.8333, 0.1667, 0.4245], ["Ga", 0.0, 0.5, 0.3822], ["Ga", 0.1667, 0.8333, 0.3822], ["Ga", 0.0, 0.0, 0.3822], ["Ga", 0.1667, 0.3333, 0.3822], ["Ga", 0.3333, 0.6667, 0.3822], ["Ga", 0.3333, 0.1667, 0.3822], ["Ga", 0.5, 0.5, 0.3822], ["Ga", 0.6667, 0.8333, 0.3822], ["Ga", 0.5, 0.0, 0.3822], ["Ga", 0.6667, 0.3333, 0.3822], ["Ga", 0.8333, 0.6667, 0.3822], ["Ga", 0.8333, 0.1667, 0.3822], ["N", 0.1667, 0.6667, 0.3684], ["N", 0.3333, 1.0, 0.3684], ["N", 0.1667, 0.1667, 0.3684], ["N", 0.3333, 0.5, 0.3684], ["N", 0.5, 0.8333, 0.3684], ["N", 0.5, 0.3333, 0.3684], ["N", 0.6667, 0.6667, 0.3684], ["N", 0.8333, 1.0, 0.3684], ["N", 0.6667, 0.1667, 0.3684], ["N", 0.8333, 0.5, 0.3684], ["N", 0.0, 0.8333, 0.3684], ["N", 1.0, 0.3333, 0.3684], ["H", 0.3333, 1.0, 0.3463], ["H", 0.1667, 0.1667, 0.3463], ["H", 0.3333, 0.5, 0.3463], ["H", 0.5, 0.8333, 0.3463], ["H", 0.6667, 0.6667, 0.3463], ["H", 0.6667, 0.1667, 0.3463], ["H", 0.8333, 0.5, 0.3463], ["H", 0.0, 0.8333, 0.3463], ["H", 1.0, 0.3333, 0.3463], ["Ga", 0.999, 0.501, 0.0005], ["Ga", 0.1676, 0.8339, 0.002], ["Ga", 0.9962, 0.9975, 0.0012], ["Ga", 0.1639, 0.331, 0.9993], ["Ga", 0.3311, 0.6584, 0.0004], ["Ga", 0.336, 0.1705, 0.0022], ["Ga", 0.5013, 0.5004, 0.9984], ["Ga", 0.658, 0.8309, 0.9999], ["Ga", 0.5033, 0.0029, 0.0005], ["Ga", 0.6691, 0.3302, 0.0002], ["Ga", 0.827, 0.6631, 0.9976], ["Ga", 0.8337, 0.1656, 0.0], ["N", 0.1664, 0.6668, 0.0139], ["N", 0.3353, 0.0022, 0.0143], ["N", 0.1639, 0.1646, 0.0139], ["N", 0.3322, 0.4932, 0.0139], ["N", 0.4928, 0.8317, 0.0144], ["N", 0.5038, 0.3345, 0.0137], ["N", 0.6642, 0.6667, 0.0138], ["N", 0.8316, 0.9984, 0.0137], ["N", 0.6688, 0.1653, 0.0147], ["N", 0.8323, 0.5006, 0.0134], ["N", 0.9974, 0.8301, 0.0132], ["N", 0.9994, 0.3334, 0.0141], ["Ga", 0.1669, 0.6664, 0.0562], ["Ga", 0.3343, 0.0004, 0.0565], ["Ga", 0.166, 0.1669, 0.0562], ["Ga", 0.3336, 0.4988, 0.0558], ["Ga", 0.499, 0.8331, 0.0561], ["Ga", 0.5013, 0.3346, 0.056], ["Ga", 0.6663, 0.6665, 0.0556], ["Ga", 0.8327, 0.9998, 0.056], ["Ga", 0.6671, 0.1666, 0.0564], ["Ga", 0.8332, 0.5006, 0.0557], ["Ga", 0.9986, 0.832, 0.0559], ["Ga", 0.0, 0.3333, 0.056], ["N", 0.0, 0.5, 0.07], ["N", 0.1667, 0.8333, 0.07], ["N", 0.0, 0.0, 0.07], ["N", 0.1667, 0.3333, 0.07], ["N", 0.3333, 0.6667, 0.07], ["N", 0.3333, 0.1667, 0.07], ["N", 0.5, 0.5, 0.07], ["N", 0.6667, 0.8333, 0.07], ["N", 0.5, 0.0, 0.07], ["N", 0.6667, 0.3333, 0.07], ["N", 0.8333, 0.6667, 0.07], ["N", 0.8333, 0.1667, 0.07], ["Ga", 0.0, 0.5, 0.1124], ["Ga", 0.1667, 0.8333, 0.1124], ["Ga", 0.0, 0.0, 0.1124], ["Ga", 0.1667, 0.3333, 0.1124], ["Ga", 0.3333, 0.6667, 0.1124], ["Ga", 0.3333, 0.1667, 0.1124], ["Ga", 0.5, 0.5, 0.1124], ["Ga", 0.6667, 0.8333, 0.1124], ["Ga", 0.5, 0.0, 0.1124], ["Ga", 0.6667, 0.3333, 0.1124], ["Ga", 0.8333, 0.6667, 0.1124], ["Ga", 0.8333, 0.1667, 0.1124], ["N", 0.1667, 0.6667, 0.1262], ["N", 0.3333, 1.0, 0.1262], ["N", 0.1667, 0.1667, 0.1262], ["N", 0.3333, 0.5, 0.1262], ["N", 0.5, 0.8333, 0.1262], ["N", 0.5, 0.3333, 0.1262], ["N", 0.6667, 0.6667, 0.1262], ["N", 0.8333, 1.0, 0.1262], ["N", 0.6667, 0.1667, 0.1262], ["N", 0.8333, 0.5, 0.1262], ["N", 0.0, 0.8333, 0.1262], ["N", 1.0, 0.3333, 0.1262], ["Ga", 0.1667, 0.6667, 0.1685], ["Ga", 0.3333, 1.0, 0.1685], ["Ga", 0.1667, 0.1667, 0.1685], ["Ga", 0.3333, 0.5, 0.1685], ["Ga", 0.5, 0.8333, 0.1685], ["Ga", 0.5, 0.3333, 0.1685], ["Ga", 0.6667, 0.6667, 0.1685], ["Ga", 0.8333, 1.0, 0.1685], ["Ga", 0.6667, 0.1667, 0.1685], ["Ga", 0.8333, 0.5, 0.1685], ["Ga", 0.0, 0.8333, 0.1685], ["Ga", 1.0, 0.3333, 0.1685], ["N", 0.0, 0.5, 0.1824], ["N", 0.1667, 0.8333, 0.1824], ["N", 0.0, 0.0, 0.1824], ["N", 0.1667, 0.3333, 0.1824], ["N", 0.3333, 0.6667, 0.1824], ["N", 0.3333, 0.1667, 0.1824], ["N", 0.5, 0.5, 0.1824], ["N", 0.6667, 0.8333, 0.1824], ["N", 0.5, 0.0, 0.1824], ["N", 0.6667, 0.3333, 0.1824], ["N", 0.8333, 0.6667, 0.1824], ["N", 0.8333, 0.1667, 0.1824], ["Ga", 0.0, 0.5, 0.2247], ["Ga", 0.1667, 0.8333, 0.2247], ["Ga", 0.0, 0.0, 0.2247], ["Ga", 0.1667, 0.3333, 0.2247], ["Ga", 0.3333, 0.6667, 0.2247], ["Ga", 0.3333, 0.1667, 0.2247], ["Ga", 0.5, 0.5, 0.2247], ["Ga", 0.6667, 0.8333, 0.2247], ["Ga", 0.5, 0.0, 0.2247], ["Ga", 0.6667, 0.3333, 0.2247], ["Ga", 0.8333, 0.6667, 0.2247], ["Ga", 0.8333, 0.1667, 0.2247], ["N", 0.1667, 0.6667, 0.2386], ["N", 0.3333, 1.0, 0.2386], ["N", 0.1667, 0.1667, 0.2386], ["N", 0.3333, 0.5, 0.2386], ["N", 0.5, 0.8333, 0.2386], ["N", 0.5, 0.3333, 0.2386], ["N", 0.6667, 0.6667, 0.2386], ["N", 0.8333, 1.0, 0.2386], ["N", 0.6667, 0.1667, 0.2386], ["N", 0.8333, 0.5, 0.2386], ["N", 0.0, 0.8333, 0.2386], ["N", 1.0, 0.3333, 0.2386], ["H", 0.3333, 1.0, 0.2606], ["H", 0.1667, 0.1667, 0.2606], ["H", 0.3333, 0.5, 0.2606], ["H", 0.5, 0.8333, 0.2606], ["H", 0.6667, 0.6667, 0.2606], ["H", 0.6667, 0.1667, 0.2606], ["H", 0.8333, 0.5, 0.2606], ["H", 0.0, 0.8333, 0.2606], ["H", 1.0, 0.3333, 0.2606], ["O", 0.2476, 0.9596, 0.8478], ["O", 0.7599, 0.3481, 0.8033], ["Ta", 0.8253, 0.3543, 0.6683], ["O", 0.8044, 0.658, 0.9584], ["Ta", 0.0476, 0.6726, 0.729], ["O", 0.1942, 0.1193, 0.8054], ["O", 0.5185, 0.0233, 0.9601], ["O", 0.1711, 0.6921, 0.6989], ["O", 0.0565, 0.1779, 0.7575], ["O", 0.7352, 0.6476, 0.8978], ["O", 0.3888, 0.9291, 0.8886], ["Ta", 0.8418, 0.7454, 0.7876], ["O", 0.7581, 0.5768, 0.816], ["O", 0.5836, 0.951, 0.8392], ["Ta", 0.1742, 0.0133, 0.9445], ["O", 0.1637, 0.508, 0.7957], ["O", 0.6603, 0.7315, 0.782], ["O", 0.2392, 0.4114, 0.8406], ["O", 0.3385, 0.6828, 0.6478], ["Ta", 0.3868, 0.9591, 0.7455], ["O", 0.9999, 0.984, 0.9591], ["O", 0.3181, 0.1169, 0.7479], ["Sm", 0.7529, 0.0194, 0.6844], ["O", 0.8017, 0.6535, 0.6449], ["O", 0.9845, 0.7874, 0.709], ["O", 0.3069, 0.1704, 0.6466], ["Sm", 0.5354, 0.7081, 0.7382], ["O", 0.1318, 0.4346, 0.9093], ["O", 0.3687, 0.9778, 0.7919], ["Sm", 0.3438, 0.4852, 0.9261], ["O", 0.5736, 0.3473, 0.7102], ["Sm", 0.7501, 0.346, 0.7396], ["Ta", 0.5255, 0.8661, 0.88], ["Sm", 0.4037, 0.179, 0.8786], ["O", 0.7681, 0.2238, 0.6997], ["O", 0.562, 0.3449, 0.7673], ["Ta", 0.2611, 0.5777, 0.831], ["O", 0.4522, 0.4325, 0.8085], ["Ta", 0.5956, 0.3962, 0.8072], ["O", 0.7475, 0.9579, 0.7324], ["Ta", 0.6731, 0.1643, 0.9341], ["O", 0.445, 0.6889, 0.8131], ["Ta", 0.1523, 0.1636, 0.6661], ["O", 0.9956, 0.5118, 0.7515], ["O", 0.676, 0.3105, 0.9607], ["Sm", 0.0126, 0.7157, 0.6661], ["O", 0.8944, 0.9271, 0.8906], ["O", 0.2185, 0.8452, 0.6463], ["O", 0.3667, 0.9575, 0.7047], ["Ta", 0.6348, 0.8207, 0.8205], ["Sm", 0.3593, 0.8168, 0.9377], ["Sm", 0.0907, 0.0108, 0.7303], ["O", 0.5122, 0.8191, 0.6943], ["O", 0.9802, 0.5001, 0.6454], ["Ta", 0.2082, 0.9641, 0.8091], ["O", 0.3923, 0.4471, 0.7462], ["O", 0.8224, 0.8312, 0.8269], ["O", 0.9987, 0.7604, 0.8667], ["Ta", 0.4193, 0.3015, 0.7311], ["O", 0.1921, 0.867, 0.9609], ["O", 0.4178, 0.8117, 0.7518], ["Ta", 0.6498, 0.6614, 0.6624], ["O", 0.1403, 0.3216, 0.9593], ["O", 0.0356, 0.7937, 0.8038], ["O", 0.6507, 0.6646, 0.7013], ["O", 0.6313, 0.7734, 0.8611], ["O", 0.2075, 0.0311, 0.906], ["Ta", 0.8374, 0.7758, 0.8686], ["O", 0.8571, 0.63, 0.7601], ["O", 0.319, 0.6334, 0.9614], ["O", 0.4994, 0.4869, 0.9591], ["O", 0.1068, 0.616, 0.8424], ["Sm", 0.6374, 0.4506, 0.9289], ["O", 0.3387, 0.7283, 0.8608], ["O", 0.168, 0.8339, 0.7511], ["O", 0.4947, 0.5156, 0.6459], ["Sm", 0.9669, 0.5392, 0.8004], ["O", 0.1417, 0.3026, 0.6462], ["Sm", 0.2358, 0.3382, 0.7897], ["O", 0.2641, 0.2214, 0.7024], ["O", 0.5116, 0.9804, 0.649], ["O", 0.8376, 0.178, 0.9598], ["O", 0.3168, 0.1666, 0.9618], ["O", 0.6407, 0.0038, 0.9076], ["Ta", 0.8594, 0.0691, 0.7627], ["O", 0.1574, 0.7167, 0.908], ["O", 0.4376, 0.3706, 0.9015], ["O", 0.0296, 0.9892, 0.6454], ["Ta", 0.3746, 0.8346, 0.6728], ["O", 0.5204, 0.2368, 0.8321], ["O", 0.9899, 0.0763, 0.6934], ["Ta", 0.1872, 0.7764, 0.8717], ["O", 0.6786, 0.3402, 0.647], ["O", 0.7432, 0.9936, 0.7972], ["Sm", 0.7851, 0.8241, 0.9351], ["O", 0.8273, 0.2152, 0.765], ["O", 0.9271, 0.9168, 0.7673], ["Sm", 0.6179, 0.1166, 0.8017], ["O", 0.6402, 0.8422, 0.9617], ["O", 0.5658, 0.1077, 0.7523], ["O", 0.6857, 0.8348, 0.6468], ["O", 0.5754, 0.2206, 0.9091], ["O", 0.4647, 0.7219, 0.9077], ["O", 0.0045, 0.4984, 0.9606], ["Ta", 0.0052, 0.3601, 0.9386], ["O", 0.8839, 0.5045, 0.6975], ["O", 0.8377, 0.2001, 0.6476], ["O", 0.8421, 0.2955, 0.9142]]}, "definitions": "The barrier for holes is the channel's valence edge less the insulator's, and that for electrons is the insulator's conduction edge less the channel's. By our own rule, the glass's valence edge passes over one filled level for every 20 anions, which in oxides usually puts it 0.2 to 0.7 eV under the highest, and with nitrogen can put it further. Its conduction edge passes over up to as many empty levels that are spread over fewer than ten atoms.", "run_times": ["r²SCAN and HSE06 on the channel's crystal in our DFT code (4 atoms): 11 s on 16 vCPUs (Intel Xeon).", "melt, quench and vibrations of the glass with PET-MAD, 6 runs (93 atoms): 1,441 to 2,507 s each on 4 vCPUs (AMD EPYC).", "r²SCAN relaxation of the glass in our DFT code, 6 runs (93 atoms): 214 to 911 s each on 16 vCPUs (Intel Xeon).", "levels of the glass in our DFT code, once with HSE06 and twice with dielectric-dependent PBE0, 6 runs (93 atoms): 222 to 548 s each on 16 vCPUs (AMD EPYC, Intel Xeon).", "melt and quench of the insulator on the channel with PET-MAD, 10 runs (276 atoms): 1,202 to 2,524 s each on 16 vCPUs (AMD EPYC).", "r²SCAN relaxation of the stack in our DFT code, 10 runs (366 atoms): 435 to 1,155 s each on 16 vCPUs (Intel Xeon)."]}